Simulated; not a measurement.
{"formula": "TiS2", "space_group": "R-3m", "property": "electric field gradients and quadrupole couplings", "method": {"name": "r²SCAN+rVV10", "program": "dft", "known_error": "In our tests on 74 crystals, 83 quadrupole couplings of various elements lay typically 10% from the measured ones, and within 25% four times in five, though small ones can be far off."}, "notes": ["The gradients are for atoms at rest. Vzz is the tensor's principal value of largest size. A coupling is the size of eQVzz/h, for the isotope's tabulated quadrupole moment Q (Stone, IAEA, INDC(NDS)-0833, 2021).", "The remaining notes are on the crystal's structure and ground state.", "A crystal with this formula and space group has been made, but this one began from another, predicted structure, and needn't have the same arrangement of atoms."], "caution": "The crystal's structure or ground state is in some doubt; see the notes after the results.", "values": {"sites": {"Ti": {"Vzz_1e21_V_per_m2": -1.72, "asymmetry": 0.0, "Vzz_axis": "along c", "isotope": "49Ti", "quadrupole_coupling_size_MHz": 10.3, "highest_NQR_line_MHz": 2.2}, "S": {"Vzz_1e21_V_per_m2": -1.47, "asymmetry": 0.0, "isotope": "33S", "quadrupole_coupling_size_MHz": 2.47, "highest_NQR_line_MHz": 1.24}}}, "structure": {"cell": {"a": 3.411, "c": 17.816}, "sites": [["Ti", "3a", 0, 0, 0], ["S", "6c", 0, 0, 0.2544]], "relaxed_in": "r²SCAN+rVV10", "starting_structure": "a calculated one from the Open Quantum Materials Database"}, "ground_state": {"method": "r²SCAN+rVV10", "program": "dft", "energy_above_hull_meV_per_atom": 10, "magnetic_order": "none"}, "notes_on_the_results": {"notes": ["The remaining notes are on the crystal's structure and ground state.", "The crystal lies 10 meV per atom above another structure of this formula, one from the Materials Project in space group P-3m1.", "In r²SCAN+rVV10, a gap as narrow as this crystal's is often half the real one, or less."]}, "run_times": {"this_property": ["r²SCAN+rVV10 single point with electric field gradients, 2 runs (3 atoms): 6 s (6,912 k-points) and 11 s (19,652 k-points) on 16 vCPUs (AMD EPYC)."]}}